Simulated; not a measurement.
{"formula": "SnV2O6", "space_group": "P-31m", "property": "surface energy and work function", "of": {"face": "(1 0 -1 2)", "termination": "O, with half a plane of Sn at 0.21 Å and O at 0.56 Å beneath it as cut"}, "method": {"name": "r²SCAN on a slab", "program": "dft", "known_error": "In our r²SCAN tests on four faces of Fe and Ni, work functions were 0.25 to 1.0 eV too low, and Fe's mean surface energy matched measurement; other magnets' are untested."}, "notes": ["The slab was started in the crystal's magnetic order, and no other was tried at the face.", "The surface stress is rough: in our test on one face of a metal, it went from 0.8 to 1.9 N/m with the mesh and the thickness.", "The moments are sizes, for each element's outermost atoms, however deep those lie. Each is within a sphere whose radius is about 0.4 of its atom's shortest bond, so a change in that bond at the face changes the value by that alone.", "The cut isn't flat, but goes round some atoms.", "The cut breaks 10.6 Sn–O (2.07 Å) and 4.2 V–O (1.87 Å) bonds per nm², for the two new faces together.", "The slab is bare and stoichiometric. A learned potential (PET-OMat) chose its cut and starting positions, from which r²SCAN relaxed it. A reconstruction may have been missed, and no other thickness was tried.", "The values leave out spin–orbit coupling.", "The remaining notes are on the crystal's structure and ground state.", "Without a U, r²SCAN can turn an insulating oxide or halide with moments into a metal.", "r²SCAN can give a metal moments that are too large, or that the real one lacks, and can choose the wrong order."], "caution": "The crystal's structure or ground state is in some doubt; see the notes after the results.", "structure": {"cell": {"a": 4.873, "c": 4.545}, "sites": [["Sn", "1a", 0, 0, 0], ["V", "2d", "1/3", "2/3", 0.5], ["O", "6k", 0.3454, 0, 0.2658]], "relaxed_in": "r²SCAN", "starting_structure": "a calculated one, made by putting other elements into a structure from the Materials Project or the Crystallography Open Database and relaxing it with the learned potential PET-OMat", "slab": {"atoms": 108, "thickness_A": 11.9, "surface_cell": {"a": 9.66, "b": 9.76, "gamma": 89.9}}}, "values": {"surface_energy_J_per_m2": 0.75, "work_function_eV": 5.15, "tensile_surface_stress_averaged_over_directions_N_per_m": 0.1, "outer_atoms_move_out_from_slab_middle_A": {"O": {"least": -0.03, "greatest": 0.08}}, "moment_within_spheres_of_topmost_atoms_μB": {"V": {"least": 0.06, "greatest": 0.67}}, "their_moment_within_spheres_in_the_crystal_μB": {"V": 0.77}}, "ground_state": {"method": "r²SCAN", "program": "dft", "energy_above_hull_meV_per_atom": 52, "magnetic_order": "ferromagnetic"}, "notes_on_the_results": {"notes": ["The slab has a gap of 0.14 eV, at whose middle the Fermi level is taken.", "Another cut of this face gives 0.66 J/m².", "The remaining notes are on the crystal's structure and ground state.", "A distortion to a lower symmetry strains the crystal by up to 1.2% and shifts atoms by up to 0.06 Å, which is averaged out in the structure that is given."]}, "run_times": {"this_property": ["The learned potential PET-OMat, first guess at the structure, which DFT may not use (18 atoms): 8 s on 4 vCPUs (AMD EPYC).", "The learned potential PET-OMat, screening and relaxations of candidate slabs, 4 runs: from 60 s (at most 96 atoms, 1 face) to 5.7 min (at most 165 atoms, 5 faces) on 16 vCPUs (AMD EPYC), summing to 11 min.", "r²SCAN relaxation in a fixed cell (108 atoms, 16 k-points, spin-polarised, cell with vacuum, 13 steps): 22 s on one H100 GPU.", "r²SCAN relaxation in a fixed cell, 4 runs (spin-polarised, cell with vacuum): from 2.0 min (36 atoms, 48 k-points, 8 steps) to 13 min (108 atoms, 16 k-points, 12 steps) on 16 vCPUs (AMD EPYC), summing to 23 min.", "r²SCAN single point, 7 runs (spin-polarised): from 96 s (18 atoms, 1,188 k-points) to 11 min (108 atoms, 36 k-points, cell with vacuum) on 16 vCPUs (AMD EPYC), summing to 28 min.", "r²SCAN single point (18 atoms, 1,260 k-points, spin-polarised): 6 s on one H100 GPU.", "r²SCAN single point with band energies, 2 runs (spin-polarised, cell with vacuum): 4.0 min (54 atoms, 84 k-points, bands at 22 k-points) and 8.9 min (108 atoms, 36 k-points, bands at 14 k-points) on 16 vCPUs (AMD EPYC).", "Together these used 20 vCPU-hours and 27 s of an H100.", "These runs were for 5 cuts of its faces together."]}}